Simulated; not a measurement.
{"formula": "Mg3N2", "space_group": "Ia-3", "property": "core-level binding energy in X-ray photoemission", "of": {"line": "Mg 2p3/2"}, "method": {"name": "HSE06 without the valence electrons' spin–orbit coupling, with a core electron taken out of one atom in a supercell of 40 atoms, and the valence electrons relaxed (ΔSCF)", "program": "dft", "known_error": "In our tests without moments, this calculation in HSE06 missed 25 measured lines of B to Ti by 0.45 eV on average, mostly on the low side."}, "notes": ["The hole leaves the supercell charged. The DFT code adds 0.54 eV for its periodic images, with the electrons' permittivity of 4.9 that it gives in r²SCAN.", "Counted from the valence band's top, an energy tells as much of that top as of the atom's charge, and a spectrum that is counted from the Fermi level would lie higher.", "The energies are the calculation's own, with no measured line to set their scale. In the supercell, the DFT code's search for a lower state of the electrons was off. Satellites, vibrations and surfaces are left out.", "The remaining notes are on the crystal's structure and ground state.", "The gap in r²SCAN is typically 20 to 30% too narrow, by our tests."], "values": {"binding_energy_from_the_valence_band_top_eV": 47.47, "counted_from": "the valence band's top"}, "structure": {"cell": {"a": 9.932}, "sites": [["Mg", "48e", 0.0978, 0.139, 0.6322], ["N", "8a", 0, 0, 0], ["N", "24d", 0.2808, 0, 0.25]], "relaxed_in": "r²SCAN", "starting_structure": "a calculated one from the Materials Project"}, "ground_state": {"method": "r²SCAN", "program": "dft", "energy_above_hull_meV_per_atom": 0, "magnetic_order": "none"}, "notes_on_the_results": {"notes": ["The same calculation in plain r²SCAN gives 49.35 eV. Part of that difference is the core's own, and alike in all of the element's crystals."]}, "run_times": {"this_property": ["HSE06 single point (40 atoms, 2×2×2 k-mesh): 35 s on 16 vCPUs (AMD EPYC).", "r²SCAN DFPT permittivity and Born charges with their ground state (40 atoms, 32 k-points, 432-point k-mesh for the field's response in a reduced basis): 4.8 min on 16 vCPUs (AMD EPYC).", "pydefect, image-charge correction: 2 s on 4 vCPUs (AMD EPYC).", "HSE06 ΔSCF core-level binding energy from a ground state and a spin-polarised core-hole run (40 atoms, 2×2×2 k-mesh): 5.0 min on 16 vCPUs (AMD EPYC).", "r²SCAN single point (40 atoms, 2×2×2 k-mesh): 4 s on 4 vCPUs (AMD EPYC).", "r²SCAN ΔSCF core-level binding energy from a ground state and a spin-polarised core-hole run (40 atoms, 2×2×2 k-mesh): 38 s on 16 vCPUs (AMD EPYC).", "Together these used 2.9 vCPU-hours."]}}